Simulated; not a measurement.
{"formula": "Y2In5Sn", "space_group": "Pbam", "property": "optical response and colour of a metal", "method": {"name": "r²SCAN", "program": "dft", "known_error": "In our tests on 21 metals, its reflectance near 633 nm missed the measured one by 4 percentage points in the median, but by 19 to 28 in copper, TiN and AuAl₂, and in an earlier test by 38 in VN."}, "notes": ["The spectrum is that of independent particles, without local fields or spin–orbit coupling. The free electrons' damping isn't calculated, but taken as 0.1 eV. The transitions between bands are smeared by 0.1 eV, and their lifetimes, which would smooth peaks and dips, are left out.", "A reflectance is a flat surface's at normal incidence, and the colour is that of its mirror reflection in daylight. They and ε are means over polarisations. The film is free-standing and has that mean ε, and the sunlight is AM1.5G. The sphere is far smaller than the wavelength, and a value for a range is a mean over photon energy.", "The lowest plasmon is taken as the first energy at which ε₁ rises through zero with an ε₂ under 2, or under 5 if that zero is sharp. The strongest peak of energy loss can lie far higher. Over 8 eV ε₁ often grazes zero, so the plasmon can be many eV wide, and another zero could have counted. Its energy hasn't been tested against measurement.", "The remaining notes are on the crystal's structure and ground state.", "r²SCAN puts grey tin, the reference for Sn, about 0.1 eV per atom too far below white tin, the metal (against the real difference in Mehl et al., arXiv:2010.07168). So a metal's formation energy can be about 0.1 eV too high for each Sn atom, as our fit to measured intermetallics also finds, with a wide scatter. That changes its energy above the hull only where elemental Sn is a competing phase."], "structure": {"cell": {"a": 6.6, "b": 13.128, "c": 4.587}, "sites": [["Y", "4g", 0.237, 0.3784, 0], ["In", "2b", 0, 0, 0.5], ["In", "4g", 0.2362, 0.1288, 0], ["In", "4h", 0.0126, 0.7514, 0.5], ["Sn", "2d", 0, 0.5, 0.5]], "relaxed_in": "r²SCAN", "starting_structure": "a calculated one from the Alexandria database"}, "values": {"unscreened_plasma_energy_of_free_electrons_eV": 5.36, "least_unscreened_plasma_energy_over_polarisations_eV": 5.12, "polarisation_of_plasmon_and_onset": "none, as they are those of the mean ε", "lowest_plasmon_eV": 12.37, "interband_onset_eV": null, "reflectance_percent": {"450 nm": 69, "550 nm": 71, "633 nm": 72, "650 nm": 71}, "permittivity_at_633_nm": {"ε1": -17, "ε2": 26}, "interband_ε2": {"0.5 eV": 110, "0.75 eV": 42, "1 eV": 34, "1.25 eV": 30, "1.5 eV": 32, "2 eV": 25, "3 eV": 11, "5 eV": 6.9}, "plasmonic_quality_−ε1/ε2_at_633_nm": 0.66, "colour_CIELAB": {"L*": 87, "a*": 1, "b*": 2, "C*": 2}, "sunlight_absorbed_by_an_opaque_piece_percent": 27, "daylight_through_a_10_nm_film_percent": 18, "width_of_hyperbolic_range_eV": 0.0, "absorption_of_a_small_sphere_in_water_um2_per_um3": {"400 to 700 nm": 13, "700 to 1350 nm": 3.6}, "mean_interband_ε2_from_800_to_2500_nm": 41}, "ground_state": {"method": "r²SCAN", "program": "dft", "energy_above_hull_meV_per_atom": 6, "magnetic_order": "none"}, "notes_on_the_results": {"notes": ["The free electrons' plasma energy is 5.36 eV (5.6 along a, 5.3 along b and 5.1 along c). With the transitions between bands, the lowest plasmon lies at 12.37 eV, where the mean ε₁ rises through zero and ε₂, with the free electrons' part, is 0.16.", "The mean ε₂ of the transitions between bands is already over 1 at 0.3 eV, the lowest energy that is looked at, so no onset is given. A clear window, in which it stays under 1 just above the plasmon, is looked for only where the plasmon lies under 5 eV.", "At 633 nm, depending on the polarisation, it reflects 73% along a, 73% along b and 70% along c, a contrast of 3 points.", "The absorption of a small sphere of it in water has no strong, clear peak between 0.5 and 5 eV, but rises to 73 μm² per μm³ by 5 eV. The sphere's plasmon needs ε₁ near −3.5 and a small ε₂."]}, "run_times": {"this_property": ["r²SCAN single point with independent-particle optics (16 atoms, 160 k-points, 80-point k-mesh for the optics, 234 bands, k·p interpolation between the k-points): 88 s on 16 vCPUs (AMD EPYC)."]}}